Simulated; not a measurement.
{"formula": "Sb2Te2S", "space_group": "R-3m", "property": "point defect", "of": {"defect": "S on Te's site"}, "method": {"name": "DD-RSH-CAM supercell at one k-point, with the atoms held where r²SCAN+rVV10 left them after a search in PBEsol, and corrected for its size", "program": "VASP 6.6.1, with our DFT code for the band gap and the permittivities, and pydefect 0.10.1 for the correction", "known_error": "This sort of defect wasn't checked systematically, but donors' levels deeper than 0.1 eV were 0.4 eV from measured ones on average, and anion vacancies' 0.2 eV."}, "notes": ["Those differ slightly, which adds to the error of any difference between the runs, and can by itself fail a check.", "An electron that might trap itself beside it wasn't sought. Only the nearest neighbours are listed, so longer bonds may be left out.", "The remaining notes are on the crystal's structure and ground state.", "Without spin–orbit coupling, a narrow gap in r²SCAN+rVV10 of a compound of Sb, Te, Hg or Tl can be too wide as well as too narrow.", "With spin–orbit coupling a gap in r²SCAN+rVV10 is usually too narrow, so it needn't be nearer the real one than the gap without."], "caution": "Some of these results are doubtful; see the notes after them.", "structure": {"cell": {"a": 4.156, "c": 30.055}, "sites": [["Sb", "6c", 0, 0, 0.3887], ["Te", "6c", 0, 0, 0.2199], ["S", "3a", 0, 0, 0]], "relaxed_in": "r²SCAN+rVV10", "starting_structure": "a calculated one from the Alexandria database"}, "values": {"host_band_gap_eV": 0.31, "stable_charges": [0], "transition_levels": []}, "ground_state": {"method": "r²SCAN+rVV10", "program": "our DFT code", "energy_above_hull_meV_per_atom": 2, "magnetic_order": "none"}, "notes_on_the_results": {"notes": ["Charges from +2 to −2 were calculated, in a supercell of 50 atoms whose images lie 11.0 Å apart. There, at one mean-value k-point, away from Γ, VASP relaxed 15 defect structures with PBEsol, and then, with r²SCAN+rVV10, the best at each charge that the defect held. A relaxation stops, often at its first step in the second functional, once it is predicted to gain under 4 meV more in the first or 8 meV in the second, and that gain is counted. One that runs out of steps may have up to 50 meV left. The size correction (after Kumagai and Oba) uses a static permittivity of 17 to 156 by axis, from our DFT code's perturbation theory with r²SCAN. That functional gives this crystal a direct gap of only 0.30 eV, so the permittivity is a rough one, from a coarse k-mesh that avoids the points of high symmetry.", "VASP then ran DD-RSH-CAM on one of the defect's structures and on the perfect cell, with the atoms held. Those are the states that were stable in r²SCAN or might become so, and the hybrid hasn't tested any other charge. The valence-band top is the perfect cell's highest level, moved by r²SCAN's step from its k-point to the true top, and the gap of 0.3 eV is DD-RSH-CAM's by our DFT code. Spin–orbit coupling is left out, and may narrow that gap by up to a few tenths of an eV. DD-RSH-CAM's share of exact exchange falls from 100% at short range to 4% at long range, which is the inverse of the crystal's electronic permittivity, and is half way between at 0.4 Å.", "The defect is neutral at every Fermi level, with no level found in the gap. No positive state was found to be stable in the gap. No negative state was found to be stable in the gap.", "Counting from the valence-band top, the study from r²SCAN+rVV10's energies, in HSE06's gap of 0.5 eV, has no level in the gap.", "At a charge of 0, it has 3 Sb at 2.66 to 2.68 Å, where Te had 3 Sb at 2.97 Å, and lies 0.4 Å off the site."]}, "run_times": {"this_property": ["Our DFT code, r²SCAN DFPT permittivity and Born charges with their ground state (5 atoms, 338 k-points, further k-points of its own for the field's response): 46 s on 16 vCPUs (AMD EPYC).", "Our DFT code, RPA@r²SCAN dielectric matrix at one q-point with its ground state (5 atoms, 4 k-points, 1,345 empty bands, 150 eV screening cutoff): 11 s on 16 vCPUs (AMD EPYC).", "Our DFT code, DD-RSH-CAM single point (5 atoms, 100 k-points): 28 s on 16 vCPUs (AMD EPYC).", "Our DFT code, DD-RSH-CAM's screened stand-in single point with band energies, 4 runs (5 atoms, 100 k-points): from 42 s (bands at 3 k-points) to 53 s (bands at 4 k-points) on 16 vCPUs (AMD EPYC), summing to 3.2 min.", "Our DFT code, r²SCAN single point, 2 runs (5 atoms): 6 s (100 k-points) and 8 s (338 k-points) on 4 vCPUs (AMD EPYC).", "Our DFT code, r²SCAN single point with band energies, 4 runs (5 atoms): from 4 s (121 k-points, bands at 4 k-points) to 7 s (169 k-points, bands at 88 k-points) on 4 vCPUs (AMD EPYC), summing to 23 s.", "Our DFT code, HSE06 single point with band energies (5 atoms, 100 k-points, bands at 4 k-points): 38 s on 16 vCPUs (AMD EPYC).", "Our DFT code, r²SCAN DFPT permittivity and Born charges with their ground state (5 atoms, 64 k-points): 3.6 min on 4 vCPUs (AMD EPYC).", "Our DFT code, r²SCAN DFPT Γ-point phonons with their ground state (5 atoms, 64 k-points): 7.0 min on 4 vCPUs (AMD EPYC).", "pydefect, finite-size charge corrections, 14 runs: 2 to 4 s each on 4 vCPUs, summing to 43 s.", "Its runs, timed or not, include those on the perfect crystal, and the semilocal search for the defect's structures."]}}